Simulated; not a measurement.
{"formula": "CrSn3(PO4)6", "space_group": "R3", "property": "band gap", "method": {"name": "HSE06, without phonons or spin–orbit coupling, but for the values that name the coupling", "program": "dft", "known_error": "In our tests on eight compounds of Cr, Fe, Co or Ni without moments, HSE06's gap was always wider than the measured one, by 0.5 to 2.3 eV, about as much as it lay above plain r²SCAN's."}, "notes": ["HSE06's band edges were sought on its k-mesh, at points where the ground state's bands lie at or near their edges, and where its own levels pointed to a narrower gap. So a place that symmetry doesn't fix is usually taken from those bands, and is only rough.", "The change that spin–orbit coupling makes to the gap is from HSE06 made self-consistent with it.", "Coordinates of k are in the reciprocal axes of the conventional cell."], "structure": {"cell": {"a": 8.418, "c": 22.153}, "sites": [["Cr", "3a", 0, 0, -0.0013], ["Sn", "3a", 0, 0, 0.211], ["Sn", "3a", 0, 0, 0.5], ["Sn", "3a", 0, 0, 0.7169], ["P", "9b", 0.0029, 0.2835, 0.106], ["P", "9b", 0.0131, 0.7214, 0.6067], ["O", "9b", 0.0098, 0.8088, 0.6657], ["O", "9b", 0.0003, 0.179, 0.047], ["O", "9b", 0.0088, 0.8326, 0.9506], ["O", "9b", 0.0602, 0.84, 0.2629], ["O", "9b", 0.0841, 0.8565, 0.5542], ["O", "9b", 0.1526, 0.453, 0.4323], ["O", "9b", 0.1865, 0.446, 0.8244], ["O", "9b", 0.2012, 0.4357, 0.1155]], "relaxed_in": "r²SCAN", "starting_structure": "a calculated one from the Alexandria database"}, "values": {"band_gap_eV": 1.64, "gap_type": "direct", "valence_top_at": "near k = (0, 0, 0.41)", "conduction_bottom_at": "near k = (0, 0, 0.41)", "least_direct_gap_eV": 1.64, "band_gap_with_spin_orbit_eV": 1.63, "least_direct_gap_with_spin_orbit_eV": 1.63}, "ground_state": {"method": "r²SCAN", "program": "dft", "energy_above_hull_meV_per_atom": 68, "band_gap_eV": 0.91, "band_gap_with_spin_orbit_eV": 0.9, "magnetic_order": "none"}, "notes_on_the_results": {"notes": ["The valence bands are as high at a point near k = (0.19, 0.02, 0.41), to within 0.01 eV.", "The conduction bands are as low at Γ, to within 0.01 eV."]}, "run_times": {"this_property": ["HSE06 single point with band energies, 2 runs (34 atoms): 32 s (2×2×2 k-mesh, bands at 2 k-points) and 2.1 min (50 k-points, bands at 4 k-points) on 16 vCPUs (AMD EPYC).", "HSE06+SOC single point with band energies (34 atoms, 2×2×2 k-mesh, bands at 2 k-points): 2.7 min on 32 vCPUs (AMD EPYC).", "Together these used 2.2 vCPU-hours."]}}